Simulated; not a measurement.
{"formula": "C30H20Co2N6O8", "space_group": "P-1", "property": "relaxed structure and formation energy", "method": {"name": "r²SCAN+rVV10", "program": "dft", "known_error": "On molecular and organic crystals with hydrogen in our tests, none with a Hubbard U, it put 14 formation energies 0.1 eV per atom below their measured enthalpies, and made volumes 5% too small, on average. Its competing phases and elements may have used any of our builds. Put on one zero, their energies agreed within 0.13 meV per atom in nine of ten, but about one magnetic run in fifty ended in another state."}, "notes": ["The hull is built from a list of measured and predicted phases of these elements, in the same method. Most of those were relaxed by a learned potential and then loosely by DFT, which in a few left the potential's cell as it was.", "In our tests the cohesive energies of 22 transition metals missed by 0.4 eV per atom on average, and a compound carries its elements' errors in proportion.", "The formation energy leaves out zero-point energy, which matters with so much hydrogen.", "An organic compound can lie far above the hull and still keep, since its bonds change only over high barriers.", "The groups are judged by their atoms' distances, and leave out bonds to metals.", "A label such as C1 counts that element's sites, in the structure's order.", "The formation energy is relative to ferromagnetic fcc Co (lower in r²SCAN+rVV10 than its usual form), graphite, O₂ molecules, N₂ molecules and H₂ molecules.", "Our list of phases has no other structure of this formula, so none was compared.", "Without a U, the gap in r²SCAN+rVV10 of a compound with moments on an open d shell can be several times too narrow.", "r²SCAN+rVV10 can choose the wrong magnetic order, or give one to a crystal that really has none."], "values": {"formation_energy_eV_per_atom": -0.257, "energy_above_hull_meV_per_atom": 195, "cohesive_energy_eV_per_atom": 5.4, "band_gap_eV": 1.61, "gap_is_direct": true, "least_direct_gap_eV": 1.61, "density_g_per_cm3": 1.85, "volume_Å3_per_atom": 9.66, "magnetic_order": "antiferromagnetic", "kind_of_order_is_decided_in_this_method": true, "net_moment_μB_per_formula_unit": 0.0, "covalent_groups_of_non_metals_per_formula_unit": {"C2O4": 1, "C14H10N3O2": 2}, "dimensions_of_bonding": 2, "is_polar": false, "nearest_neighbours_Å": {"C–H": 1.08, "C–O": 1.25, "C–N": 1.33, "Co–O": 2.03}, "neighbours": {"Co": "4 O at 2.03 to 2.11 Å and 2 N at 2.07 and 2.09 Å [CoO₄N₂ octahedron, angles 77 to 99°]", "C1 and C2": "2 O at 1.25 to 1.26 Å (126 to 127° apart) and 1 C at 1.53 to 1.55 Å", "C3, C4, C6, C7, C9, C10 and C14": "1 H at 1.08 Å and 2 C at 1.38 to 1.41 Å (C–C–C 116 to 122°)", "C5": "2 H at 1.09 Å (107° apart), 1 N at 1.45 Å and 1 C at 1.53 Å (N–C–C 114°)", "C8, C12 and C13": "1 N at 1.35 to 1.38 Å and 2 C at 1.39 to 1.46 Å", "C11": "1 H at 1.08 Å, 1 N at 1.33 Å and 1 C at 1.38 Å (N–C–C 123°)", "C15": "2 N at 1.33 and 1.37 Å and 1 C at 1.46 Å", "O1, O2, O3 and O4": "1 C at 1.25 to 1.26 Å and 1 Co at 2.03 to 2.11 Å (C–O–Co 112 to 135°)", "N1 and N3": "2 C at 1.33 to 1.37 Å (107 to 119° apart) and 1 Co at 2.07 to 2.09 Å", "N2": "3 C (1 at 1.37, 1 at 1.38 and 1 at 1.45 Å)", "H1, H2, H3, H4, H5, H6, H7, H8, H9 and H10": "1 C at 1.08 to 1.09 Å"}, "lowest_mixture_of_other_formulas": [{"formula": "NH4CH2O2N", "space_group": "Ibam", "share_of_atoms": 0.417, "formation_energy_eV_per_atom": -0.731, "structure_is_from": "the Materials Project"}, {"formula": "C", "share_of_atoms": 0.409}, {"formula": "(NH4)2CO3·H2O", "space_group": "Pnma", "share_of_atoms": 0.129, "formation_energy_eV_per_atom": -0.855, "structure_is_from": "OQMD"}, {"formula": "Co3O4", "space_group": "Fd-3m", "share_of_atoms": 0.026, "formation_energy_eV_per_atom": -1.409, "structure_is_from": "the Materials Project"}, {"formula": "Co", "share_of_atoms": 0.019}], "energy_above_that_mixture_meV_per_atom": 195}, "structure": {"cell": {"a": 8.927, "b": 8.988, "c": 9.386, "alpha": 100.98, "beta": 109.62, "gamma": 107.91}, "sites": [["Co", "2i", 0.1703, 0.3242, 0.04], ["C", "2i", 0.0621, 0.0125, 0.0859], ["C", "2i", 0.102, 0.5733, 0.8846], ["C", "2i", 0.1757, 0.0257, 0.6856], ["C", "2i", 0.204, 0.9244, 0.5755], ["C", "2i", 0.2286, 0.7432, 0.9028], ["C", "2i", 0.2642, 0.3719, 0.522], ["C", "2i", 0.2937, 0.5015, 0.6491], ["C", "2i", 0.3177, 0.1256, 0.8314], ["C", "2i", 0.3692, 0.923, 0.6087], ["C", "2i", 0.3939, 0.3152, 0.5295], ["C", "2i", 0.4473, 0.603, 0.3386], ["C", "2i", 0.4545, 0.5734, 0.7811], ["C", "2i", 0.4816, 0.1194, 0.8647], ["C", "2i", 0.4887, 0.9803, 0.2464], ["C", "2i", 0.4937, 0.2975, 0.0702], ["O", "2i", 0.0516, 0.4438, 0.1462], ["O", "2i", 0.0516, 0.8849, 0.1255], ["O", "2i", 0.1611, 0.4644, 0.8944], ["O", "2i", 0.165, 0.1581, 0.172], ["N", "2i", 0.3304, 0.238, 0.961], ["N", "2i", 0.4099, 0.7723, 0.9817], ["N", "2i", 0.4164, 0.4761, 0.2171], ["H", "2i", 0.0492, 0.0278, 0.6621], ["H", "2i", 0.0982, 0.8449, 0.4603], ["H", "2i", 0.1417, 0.3151, 0.4165], ["H", "2i", 0.1926, 0.5446, 0.6451], ["H", "2i", 0.2001, 0.7587, 0.7852], ["H", "2i", 0.2062, 0.838, 0.9731], ["H", "2i", 0.3373, 0.6352, 0.3272], ["H", "2i", 0.3714, 0.213, 0.4317], ["H", "2i", 0.3617, 0.9814, 0.224], ["H", "2i", 0.3863, 0.8454, 0.5174]], "relaxed_in": "r²SCAN+rVV10", "before_relaxation": {"source": "a measured one from the Crystallography Open Database", "space_group": "P-1", "cell": {"a": 9.011, "b": 9.038, "c": 9.638, "alpha": 101.95, "beta": 110.44, "gamma": 106.96}, "sites": [["Co", "2i", 0.1674, 0.3204, 0.037], ["C", "2i", 0.0619, 0.0136, 0.0828], ["C", "2i", 0.1024, 0.5735, 0.8877], ["C", "2i", 0.1793, 0.027, 0.6903], ["C", "2i", 0.2092, 0.9279, 0.5828], ["C", "2i", 0.2268, 0.7385, 0.903], ["C", "2i", 0.2644, 0.3705, 0.5275], ["C", "2i", 0.2919, 0.4956, 0.6544], ["C", "2i", 0.321, 0.1262, 0.8341], ["C", "2i", 0.3726, 0.9267, 0.6168], ["C", "2i", 0.3917, 0.3175, 0.5302], ["C", "2i", 0.4501, 0.6019, 0.3405], ["C", "2i", 0.4524, 0.5684, 0.7823], ["C", "2i", 0.484, 0.1221, 0.8674], ["C", "2i", 0.4885, 0.9779, 0.2426], ["C", "2i", 0.4946, 0.3002, 0.0688], ["O", "2i", 0.0493, 0.4409, 0.1468], ["O", "2i", 0.0519, 0.8899, 0.1256], ["O", "2i", 0.161, 0.4669, 0.9038], ["O", "2i", 0.1677, 0.1582, 0.1669], ["N", "2i", 0.3334, 0.2396, 0.9624], ["N", "2i", 0.4082, 0.7673, 0.9808], ["N", "2i", 0.419, 0.478, 0.2175], ["H", "2i", 0.0677, 0.0321, 0.6634], ["H", "2i", 0.1168, 0.8649, 0.4829], ["H", "2i", 0.1597, 0.314, 0.4514], ["H", "2i", 0.1897, 0.5158, 0.6439], ["H", "2i", 0.1908, 0.7412, 0.7962], ["H", "2i", 0.2089, 0.829, 0.9611], ["H", "2i", 0.3564, 0.6362, 0.3278], ["H", "2i", 0.3719, 0.2261, 0.4516], ["H", "2i", 0.3762, 0.9733, 0.2283], ["H", "2i", 0.3866, 0.8683, 0.5325]]}}, "measured": ["Measured at 298 K: a = 9.011 Å, b = 9.038 Å, c = 9.638 Å, α = 101.95°, β = 110.44° and γ = 106.96° (Wang et al., Crystal Growth & Design, 2009; COD 4509054). The relaxed volume is 3.4% smaller. In the measured cell, the relaxed fractional coordinates put every atom but H within 0.09 Å of its measured place, and every H within 0.33 Å. A measured place of H is often rough, above all where it was found with X-rays, which hardly see H and put it too near the atom that it is bonded to. One C atom's nearest C in the measured crystal lies at 1.51 Å, and in the relaxed one those two lie 1.55 Å apart. Either the calculation or the measurement may be at fault, since published coordinates are often much less sure than the cell."], "notes_on_the_results": {"notes": ["DFT reaches this structure both by itself and after a learned potential has taken the relaxation's first steps. No distortion of lower symmetry was looked for, except any that an order of spins or orbitals brings, so the crystal may be unstable against one.", "The strongest bonds, judged by their lengths, form layers, and the shortest contact between those is H–H at 2.15 Å. Between atoms other than H it is C–O at 3.04 Å.", "The band gap is direct, at the zone-boundary point k = (0.5, −0.5, 0). The valence bands are as high at the zone-boundary point k = (0.5, 0, −0.5), to within 0.01 eV. The conduction bands are as low at a point near k = (−0.3, 0.47, 0.19), to within 0.01 eV. Here k is in the reciprocal axes of the conventional cell."]}, "run_times": {"relaxation_and_ground_state": ["The learned potential PET-OMat, first guess at the structure, which DFT may not use (66 atoms): 55 s on 4 vCPUs (AMD EPYC).", "r²SCAN+rVV10 single point, 25 runs: from 8 s (66 atoms, 18 k-points, light settings) to 31 s (132 atoms, 9 k-points, spin-polarised, light settings) on 16 vCPUs (AMD EPYC), summing to 9.2 min.", "r²SCAN+rVV10 relaxation, 5 runs (66 atoms, spin-polarised): from 37 s (3×3×3 k-mesh, 2 steps) to 6.1 min (80 k-points, 8 steps) on 16 vCPUs (AMD EPYC), summing to 11 min.", "r²SCAN+rVV10 single point with band energies, 2 runs (66 atoms, 80 k-points, spin-polarised): 3.9 min (bands at 75 k-points) and 4.0 min (bands at 82 k-points) on 16 vCPUs (AMD EPYC).", "Together these used 7.5 vCPU-hours."]}}